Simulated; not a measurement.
{"formula": "BaGdAuS3", "space_group": "Cmcm", "property": "Mössbauer parameters", "of": {"nucleus": "155Gd"}, "method": {"name": "r²SCAN", "program": "dft", "known_error": "In our tests its isomer shifts missed 17 measured ones by 0.02 mm/s on average, of a range of 0.7."}, "notes": ["The parameters are for atoms at rest. Velocities are for the γ ray of 86.5 keV. The coupling is eQVzz, for the ground level's tabulated quadrupole moment Q of +1270 mb (Stone, IAEA, INDC(NDS)-0833, 2021).", "The isomer shift is against a source in SmPd₃, from the density at the nucleus by a straight line that is fitted to the measured shifts of 17 sites. Thirteen of those sites are in closely related silicides, and none is in an oxide. In our tests on three metals, Vzz was 0.4 to 1.6 times the measured one.", "Spin–orbit coupling is left out, which can move the gradients at and beside Gd and Au. In our tests it moved some heavy elements' by next to nothing, and Bi's in Bi₂Se₃ by over half.", "The gradients are those of the magnetic state, whose order, uneven filling of the orbitals or slight distortion can give a site a gradient or an asymmetry that the structure's symmetry forbids.", "The remaining notes are on the crystal's structure and ground state.", "The gap in r²SCAN is typically 20 to 30% too narrow, by our tests.", "r²SCAN can choose the wrong magnetic order, or give one to a crystal that really has none."], "structure": {"cell": {"a": 4.125, "b": 13.744, "c": 10.401}, "sites": [["Ba", "4c", 0, 0.2537, 0.25], ["Gd", "4a", 0, 0, 0], ["Au", "4c", 0, 0.5381, 0.25], ["S", "4c", 0, 0.9239, 0.25], ["S", "8f", 0, 0.3642, 0.5511]], "relaxed_in": "r²SCAN", "starting_structure": "a calculated one from the Alexandria database"}, "values": {"sites": {"Gd": {"isomer_shift_mm_per_s": 0.58, "quadrupole_coupling_mm_per_s": 2.68, "Vzz_1e21_V_per_m2": 6.08, "asymmetry": 0.13, "Vzz_axis": "at 61° to its shortest bond (to S)"}}}, "ground_state": {"method": "r²SCAN", "program": "dft", "energy_above_hull_meV_per_atom": 59, "magnetic_order": "antiferromagnetic"}, "notes_on_the_results": {"notes": ["No hyperfine field is given, since in our tests at Eu and Gd its contact part was 3 to 8 times the whole measured field."]}, "run_times": {"this_property": ["r²SCAN single point with electric field gradients (24 atoms, 72 k-points, spin-polarised): 74 s on 16 vCPUs (Intel Xeon)."]}}